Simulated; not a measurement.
{"series": "A vacancy of O, in a stack of amorphous Al₂O₃ between TaN(001) electrodes with 4.8 more O per nm², by its depth", "what_changes": "its depth", "about": "These values are gathered from the members' own records, and the series may have further members that aren't given here. A pair of members is compared in the methods that have both. The methods disagree on it if two put it in opposite orders, each by more than any stated margin, and it's otherwise too close to tell if one is within that margin. Signs are counted likewise. A percentage is null where the mean size is within the margin. Agreement between methods doesn't show that they're right.", "quantities": [{"quantity": "the formation energy at the electrode's Fermi level, with atoms from their elements, in eV", "methods_and_checks": ["Plane-wave PAW DFT, with waves that fade out about a cutoff of 510 eV and end at 561, a shifted 2×2×1 k-mesh and 0.2 eV of Gaussian smearing, extrapolated to none. The meta-GGA r²SCAN relaxed all the atoms, and so did the screened hybrid HSE06 for a defect that was put over 3.5 Å into the oxide. The other values, with the meta-GGA LAK's and the GGA PBEsol's, are single points on r²SCAN's structures. Each functional's last run had a search for lower electronic states, and a free spin unless a note says otherwise. A hybrid gives the oxide the widest gap of these, and is the least suited to the metal. Against 10 measured barriers for electrons, in stacks with stoichiometric interfaces, HSE06 was 1.34 eV off on average (42% of their size), mostly too low. That failed our check, as it did no better between like cases than predicting no change. Against 8 measured barriers for electrons, in stacks with oxidised interfaces, HSE06 was 0.80 eV off on average (25% of their size), mostly too low. That failed our check, as it did no better between like cases than predicting no change. A defect's shift of the barrier had the measured sign in 9 of 9 cases in HSE06, as a median over sites, though 7 of those medians were under 0.1 eV. No formation energy or size of a shift was checked. The members also differ in their sites' own bonding. The cell is neutral, so any charge on the defect comes from the electrodes, whose Fermi level sets it. Every value is for this cell's 8.0 × 10¹³ defects per cm², with no correction to a lone defect. Inside the oxide that density favours smaller charges, lowers a positive defect's levels and raises a negative one's. No value has vibrations or temperature. In r²SCAN this glass's bands lie about 0.4 eV higher in its middle than near its faces, which a charged defect feels, and which the given edges average out. "], "members": [{"member": "2.0 Å from the electrode's outer plane at interface 1, where O190 had two Al and one Ta", "note": "In r²SCAN Al200 has left its site, 2.1 Å from the electrode's outer plane at interface 1, for a place 1.9 Å away and 2.8 Å from the electrode's outer plane at interface 1. So the values are of the defect together with that rearrangement. In r²SCAN the bonding also changed over 5 Å from the defect (6 bonds), which is particular to this model, and the bands' shifts include that dipole. Atoms there moved by up to 1.0 Å, so in another cell the energy could differ by half an eV or more. The barrier's shift is this form's, and not the defect's in general. In r²SCAN another form, in which no atom has left its site, is 0.61 eV higher, and at this cell's density shifts it by −0.38 eV instead of −0.03. ", "HSE06": 4.93, "LAK": 5.32, "r²SCAN": 5.31, "PBEsol": 5.08}, {"member": "4.1 Å from the electrode's outer plane at interface 1, in the amorphous Al₂O₃, where O219 had three Al", "HSE06": 6.65, "LAK": 7.01, "r²SCAN": 6.99}, {"member": "5.9 Å from the electrode's outer plane at interface 1, in the amorphous Al₂O₃, where O210 had three Al", "note": "Its charge state is 0 in HSE06, LAK and r²SCAN. ", "HSE06": 6.53, "LAK": 6.8, "r²SCAN": 6.79}, {"member": "7.8 Å from the electrode's outer plane at interface 1, in the amorphous Al₂O₃, where O160 had three Al", "note": "Its charge state is +2 in HSE06, LAK and r²SCAN. In HSE06 and r²SCAN the bonding also changed over 5 Å from the defect (Al236–O299 and Al236–O294), which is particular to this model, and the bands' shifts include that dipole. Atoms there moved by up to 0.9 Å, so in another cell the energy could differ by half an eV or more. By a continuum model that is good to about a factor of two, with a charge of +2 its periodic copies raise the formation energy by roughly 0.4 eV, against a lone defect's between the same electrodes.", "HSE06": 5.45, "LAK": 6.34, "r²SCAN": 6.08}, {"member": "9.5 Å from the electrode's outer plane at interface 1, in the amorphous Al₂O₃, where O298 had two Al", "note": "Its charge state is 0 in HSE06, LAK and r²SCAN. ", "HSE06": 5.79, "LAK": 6.07, "r²SCAN": 6.06}, {"member": "7.8 Å from the electrode's outer plane at interface 2, in the amorphous Al₂O₃, where O314 had three Al", "note": "Its charge state is 0 in HSE06, LAK and r²SCAN.", "HSE06": 6.57, "LAK": 6.84, "r²SCAN": 6.89}, {"member": "5.7 Å from the electrode's outer plane at interface 2, in the amorphous Al₂O₃, where O147 had three Al", "note": "Its charge state is 0 in HSE06, LAK and r²SCAN. ", "HSE06": 6.49, "LAK": 6.77, "r²SCAN": 6.79}, {"member": "3.7 Å from the electrode's outer plane at interface 2, in the amorphous Al₂O₃, where O153 had three Al", "note": "In HSE06 and r²SCAN the bonding also changed over 5 Å from the defect (Al236–O299 and O254–Al295), which is particular to this model, and the bands' shifts include that dipole. Atoms there moved by up to 0.8 Å, so in another cell the energy could differ by half an eV or more. The barrier's shift is this form's, and not the defect's in general. In r²SCAN another form, in which no atom has left its site, is 0.83 eV higher, and at this cell's density shifts it by −0.08 eV instead of −0.51. ", "HSE06": 5.47, "LAK": 6.4, "r²SCAN": 6.01}, {"member": "2.0 Å from the electrode's outer plane at interface 2, where O231 had one Al and one Ta", "note": "It's only metastable here: a relaxation in which the vacancy hopped or its surroundings rebonded gave a lower formation energy, of about 4.88 eV in r²SCAN. ", "HSE06": 5.88, "LAK": 6.09, "r²SCAN": 6.07, "PBEsol": 5.66}], "agreement": {"margin": 0.05, "all methods": {"on_each_member's_sign": {"agree": 9, "disagree": 0}, "on_each_pair's_order": {"agree": 28, "disagree": 5, "too_close_to_tell": 3}}, "LAK against HSE06": {"on_each_member's_sign": {"agree": 9, "disagree": 0}, "on_each_pair's_order": {"agree": 28, "disagree": 4, "too_close_to_tell": 4}, "mean_difference": 0.431, "mean_absolute_difference_as_percent_of_the_mean_size": 7.2, "mean_absolute_difference_in_changes_between_members_as_percent_of_their_mean_size": 38.7}, "r²SCAN against HSE06": {"on_each_member's_sign": {"agree": 9, "disagree": 0}, "on_each_pair's_order": {"agree": 29, "disagree": 0, "too_close_to_tell": 7}, "mean_difference": 0.359, "mean_absolute_difference_as_percent_of_the_mean_size": 6.0, "mean_absolute_difference_in_changes_between_members_as_percent_of_their_mean_size": 21.9}, "PBEsol against HSE06": {"on_each_member's_sign": {"agree": 2, "disagree": 0}, "on_each_pair's_order": {"agree": 1, "disagree": 0}, "mean_difference": -0.035, "mean_absolute_difference_as_percent_of_the_mean_size": 3.4, "mean_absolute_difference_in_changes_between_members_as_percent_of_their_mean_size": 38.9}}}, {"quantity": "the shift of the electron barrier at the nearer interface, in eV", "methods_and_checks": ["Plane-wave PAW DFT, with waves that fade out about a cutoff of 510 eV and end at 561, a shifted 2×2×1 k-mesh and 0.2 eV of Gaussian smearing, extrapolated to none. The meta-GGA r²SCAN relaxed all the atoms, and so did the screened hybrid HSE06 for a defect that was put over 3.5 Å into the oxide. The other values, with the meta-GGA LAK's and the GGA PBEsol's, are single points on r²SCAN's structures. Each functional's last run had a search for lower electronic states, and a free spin unless a note says otherwise. A hybrid gives the oxide the widest gap of these, and is the least suited to the metal. Against 10 measured barriers for electrons, in stacks with stoichiometric interfaces, HSE06 was 1.34 eV off on average (42% of their size), mostly too low. That failed our check, as it did no better between like cases than predicting no change. Against 8 measured barriers for electrons, in stacks with oxidised interfaces, HSE06 was 0.80 eV off on average (25% of their size), mostly too low. That failed our check, as it did no better between like cases than predicting no change. A defect's shift of the barrier had the measured sign in 9 of 9 cases in HSE06, as a median over sites, though 7 of those medians were under 0.1 eV. No formation energy or size of a shift was checked. The members also differ in their sites' own bonding. The cell is neutral, so any charge on the defect comes from the electrodes, whose Fermi level sets it. Every value is for this cell's 8.0 × 10¹³ defects per cm², with no correction to a lone defect. Inside the oxide that density favours smaller charges, lowers a positive defect's levels and raises a negative one's. No value has vibrations or temperature. In r²SCAN this glass's bands lie about 0.4 eV higher in its middle than near its faces, which a charged defect feels, and which the given edges average out. "], "members": [{"member": "2.0 Å from the electrode's outer plane at interface 1, where O190 had two Al and one Ta", "note": "In r²SCAN Al200 has left its site, 2.1 Å from the electrode's outer plane at interface 1, for a place 1.9 Å away and 2.8 Å from the electrode's outer plane at interface 1. So the values are of the defect together with that rearrangement. In r²SCAN the bonding also changed over 5 Å from the defect (6 bonds), which is particular to this model, and the bands' shifts include that dipole. Atoms there moved by up to 1.0 Å, so in another cell the energy could differ by half an eV or more. The barrier's shift is this form's, and not the defect's in general. In r²SCAN another form, in which no atom has left its site, is 0.61 eV higher, and at this cell's density shifts it by −0.38 eV instead of −0.03. ", "HSE06": -0.05, "LAK": -0.04, "r²SCAN": -0.03, "PBEsol": -0.02}, {"member": "4.1 Å from the electrode's outer plane at interface 1, in the amorphous Al₂O₃, where O219 had three Al", "HSE06": -0.06, "LAK": -0.03, "r²SCAN": -0.04}, {"member": "3.7 Å from the electrode's outer plane at interface 2, in the amorphous Al₂O₃, where O153 had three Al", "note": "In HSE06 and r²SCAN the bonding also changed over 5 Å from the defect (Al236–O299 and O254–Al295), which is particular to this model, and the bands' shifts include that dipole. Atoms there moved by up to 0.8 Å, so in another cell the energy could differ by half an eV or more. The barrier's shift is this form's, and not the defect's in general. In r²SCAN another form, in which no atom has left its site, is 0.83 eV higher, and at this cell's density shifts it by −0.08 eV instead of −0.51. ", "HSE06": -0.46, "LAK": -0.52, "r²SCAN": -0.51}, {"member": "2.0 Å from the electrode's outer plane at interface 2, where O231 had one Al and one Ta", "note": "It's only metastable here: a relaxation in which the vacancy hopped or its surroundings rebonded gave a lower formation energy, of about 4.88 eV in r²SCAN. ", "HSE06": 0.04, "LAK": 0.06, "r²SCAN": 0.03, "PBEsol": 0.04}], "agreement": {"margin": 0.02, "all methods": {"on_each_member's_sign": {"agree": 3, "disagree": 0, "too_close_to_tell": 1}, "on_each_pair's_order": {"agree": 5, "disagree": 0, "too_close_to_tell": 1}}, "LAK against HSE06": {"on_each_member's_sign": {"agree": 4, "disagree": 0}, "on_each_pair's_order": {"agree": 5, "disagree": 0, "too_close_to_tell": 1}, "mean_difference": 0.0, "mean_absolute_difference_as_percent_of_the_mean_size": 19.7, "mean_absolute_difference_in_changes_between_members_as_percent_of_their_mean_size": 18.5}, "r²SCAN against HSE06": {"on_each_member's_sign": {"agree": 4, "disagree": 0}, "on_each_pair's_order": {"agree": 5, "disagree": 0, "too_close_to_tell": 1}, "mean_difference": -0.005, "mean_absolute_difference_as_percent_of_the_mean_size": 16.4, "mean_absolute_difference_in_changes_between_members_as_percent_of_their_mean_size": 15.9}, "PBEsol against HSE06": {"on_each_member's_sign": {"agree": 1, "disagree": 0, "too_close_to_tell": 1}, "on_each_pair's_order": {"agree": 1, "disagree": 0}, "mean_difference": 0.015, "mean_absolute_difference_as_percent_of_the_mean_size": 33.3, "mean_absolute_difference_in_changes_between_members_as_percent_of_their_mean_size": 33.3}}}]}